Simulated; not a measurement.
{"formula": "ScSbO4", "space_group": "Cmmm", "property": "dielectric response", "method": {"name": "r²SCAN perturbation theory, at 0 K", "program": "dft", "known_error": "In our tests against measurements, in r²SCAN, electronic permittivities under 5, in transition metals' compounds, were typically 10% off (4 crystals), and static ones under 20 were 4% off (85, mostly measured at room temperature)."}, "notes": ["The indices and the reflectance, at normal incidence, hold well below the gap and above the vibrations, and the polarisability is by Clausius and Mossotti's relation. A single permittivity is a mean over directions, and the single index and the reflectance follow from the mean electronic permittivity. The principal indices are listed lowest first, and the birefringence is their spread.", "Tensors have x along a and y in the plane of a and b, and a Born tensor is that of the atom at its site's listed position, with a row for each direction of the field. An element's sites are numbered in the structure's order.", "The listed frequencies are harmonic, at Γ and transverse, with each degenerate set given once. Stability away from Γ wasn't calculated.", "The values leave out spin–orbit coupling.", "The remaining notes are on the crystal's structure and ground state.", "The gap in r²SCAN is typically 20 to 30% too narrow, by our tests."], "structure": {"cell": {"a": 6.598, "b": 6.88, "c": 3.136}, "sites": [["Sc", "2a", 0, 0, 0], ["Sb", "2c", 0.5, 0, 0.5], ["O", "4h", 0.205, 0, 0.5], ["O", "4i", 0, 0.3129, 0]], "relaxed_in": "r²SCAN", "starting_structure": "a calculated one, made by putting other elements into a structure from the Materials Project or the Crystallography Open Database and relaxing it with the learned potential PET-OMat"}, "values": {"static_permittivity": 13.5, "electronic_permittivity": 4.14, "ionic_permittivity": 9.36, "refractive_index": 2.04, "principal_refractive_indices": [1.93, 2.055, 2.116], "birefringence": 0.185, "reflectance_below_the_gap": 0.116, "electronic_polarisability_Å3_per_formula_unit": 8.69, "static_permittivity_tensor": [[12.5, 0, 0], [0, 13.8, 0], [0, 0, 14.2]], "electronic_permittivity_tensor": [[4.22, 0, 0], [0, 3.73, 0], [0, 0, 4.48]], "born_charges_e": [{"site": "Sc", "mean": 4.09, "tensor": [[3.9, 0, 0], [0, 4.06, 0], [0, 0, 4.32]]}, {"site": "Sb", "mean": 4.94, "tensor": [[5.32, 0, 0], [0, 3.89, 0], [0, 0, 5.61]]}, {"site": "O1", "mean": -2.36, "tensor": [[-3.27, 0, 0], [0, -1.29, 0], [0, 0, -2.52]]}, {"site": "O2", "mean": -2.16, "tensor": [[-1.34, 0, 0], [0, -2.69, 0], [0, 0, -2.44]]}], "infrared_active_frequencies_cm-1": [183, 255, 286, 308, 392, 397, 514, 541, 642], "permittivity_that_each_adds": [0.03, 2.67, 1.89, 0.06, 3.09, 0.06, 0.13, 0.65, 0.79], "other_optical_frequencies_cm-1": [125, 402, 438, 459, 632, 772], "highest_polar_longitudinal_frequency_cm-1": 837}, "ground_state": {"method": "r²SCAN", "program": "dft", "energy_above_hull_meV_per_atom": 0, "magnetic_order": "none"}, "notes_on_the_results": {"notes": ["Of the 9.36 that the ions add to the mean permittivity, 3.09 comes from the vibration at 392 cm⁻¹ (kinetic energy 67% O and 26% Sc), 2.67 from that at 255 cm⁻¹ (64% O and 35% Sc) and 1.89 from that at 286 cm⁻¹ (66% O and 33% Sc). The polar vibrations' mean frequency, weighted by what each adds and taken over inverse squares, is 323 cm⁻¹.", "The lowest optical vibration's kinetic energy is 100% O, and the highest one's 100% O.", "The structure's symmetry forbids piezoelectricity."]}, "run_times": {"this_property": ["r²SCAN DFPT Γ-point phonons, permittivity and Born charges with their ground state (6 atoms, 192 k-points, further k-points of its own for the field's response): 25 s on 16 vCPUs (Intel Xeon)."]}}